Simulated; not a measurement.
{"formula": "NaIn2UBr6", "space_group": "R3", "property": "magnetic ground state among collinear orders", "method": {"name": "r²SCAN+U (U = 1 eV on uranium)", "program": "dft", "known_error": "On oxides and halides of Ce and uranium we have tested it on only two measured magnets, which are too few to give its error."}, "notes": ["The moments are spins alone, and a site's is that within a sphere whose radius is about 0.4 of its atom's shortest bond.", "The values with spin–orbit coupling rest on a further run, with no atom moved and the spins started along c. All the others leave it out. A small change in an actinide's spin doesn't show that the coupling matters little.", "The moments on uranium are the spins alone, without the orbital moment, which opposes the spin and is usually as large or larger. The real moments on uranium, and their order, may be quite different, or they may vanish.", "In our tests on UO₂, CeO₂ and CeF₃, the gap in r²SCAN+U was about 1 to 3 eV too narrow (against the measured gaps in Chen and Kaltsoyannis, J. Phys. Chem. C 126, 11426, 2022; Lukens et al., Chemical Science, 2023; and Itoh et al., Journal of Luminescence, 2009).", "With spin–orbit coupling a gap in r²SCAN+U is usually too narrow, so it needn't be nearer the real one than the gap without."], "caution": "Some of these results are doubtful; see the notes after them.", "structure": {"cell": {"a": 8.011, "c": 19.701}, "sites": [["Na", "3a", 0, 0, 0], ["In", "3a", 0, 0, 0.2135], ["In", "3a", 0, 0, 0.7185], ["U", "3a", 0, 0, 0.5045], ["Br", "9b", 0.0123, 0.595, 0.7624], ["Br", "9b", 0.024, 0.415, 0.2646]], "relaxed_in": "r²SCAN+U (U = 1 eV on uranium)", "starting_structure": "a calculated one from the Alexandria database"}, "values": {"magnetic_order": "ferromagnetic", "kind_of_order_is_decided_in_this_method": false, "net_moment_μB_per_formula_unit": 3.0, "magnetisation_T": 0.096, "site_moments_μB": {"U": 2.78}, "with_spin_orbit": {"sizes_of_spin_moments_μB": {"U": 2.67}, "net_spin_moment_μB_per_formula_unit": 2.9}, "without_it_on_the_same_k_points": {"sizes_of_spin_moments_μB": {"U": 2.78}, "net_spin_moment_μB_per_formula_unit": 3.0}, "list_of_orders": [{"order": "parallel spins", "energy_meV_per_magnetic_atom": 0}, {"order": "spins opposed in none of the U–U pairs at 8.01 Å and all at 8.03 Å", "energy_meV_per_magnetic_atom": 0.1}, {"order": "spins opposed in 2/3 of the U–U pairs at 8.01 Å and 1/3 at 8.03 Å", "energy_meV_per_magnetic_atom": 0.1}, {"order": "spins opposed in 2/3 of the U–U pairs at 8.01 Å and 2/3 at 8.03 Å", "energy_meV_per_magnetic_atom": 0.1}]}, "ground_state": {"method": "r²SCAN+U", "program": "dft", "energy_above_hull_meV_per_atom": 28}, "notes_on_the_results": {"notes": ["By their coarse meshes of k-points, the list's energies can be several meV off.", "The magnetic order is undecided, since the lowest states are too close to rank with confidence. One of them has opposed spins and no net moment, and the values are for another. The spins lie 8.0 Å or more apart and hardly couple, so they would be paramagnetic at all but the lowest temperatures.", "This is the lowest state found from five collinear starts. The list's distances and energies, per U, are from rougher runs with fewer k-points, on the structure relaxed from parallel spins. With the full k-points, and relaxed only where that promised a gain, the best other state lies 0.1 meV per U higher. The gap depends on the order: in r²SCAN+U and on the same k-points, another state, with opposed spins and no net moment, has a gap that is 0.06 eV wider. The list leaves out the state without moments, which lies at +2824.", "The electrons with a U may settle in several states, and this is the lowest that a search found in this cell."]}}